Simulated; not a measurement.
{"formula": "SrAgAl2Si", "space_group": "Imm2", "property": "relaxed structure and formation energy", "method": {"name": "r²SCAN", "program": "dft", "known_error": "On alloys and other crystals with few anions or none in our tests, it missed measured formation enthalpies by 0.05 eV per atom and volumes by 1.5% on average. Its competing phases and elements may have used any of our builds. Put on one zero, their energies agreed within 0.13 meV per atom in nine of ten, but about one magnetic run in fifty ended in another state."}, "notes": ["A learned potential took the relaxation's first steps, and DFT finished it. No distortion of lower symmetry was looked for, except any that an order of spins or orbitals brings, so the crystal may be unstable against one.", "The hull is built from a list of measured and predicted phases of these elements, in the same method. Most of those were relaxed by a learned potential and then loosely by DFT, which in a few left the potential's cell as it was.", "In our tests the cohesive energies of 22 transition metals missed by 0.4 eV per atom on average, and a compound carries its elements' errors in proportion.", "The states at the Fermi level are averaged over about 0.1 eV.", "A label such as Al1 counts that element's sites, in the structure's order.", "The formation energy is relative to fcc Sr (ferromagnetic in r²SCAN, unlike the real metal; the moments lower that metal by about 8 meV per Sr atom), fcc Ag, fcc Al and diamond Si."], "values": {"formation_energy_eV_per_atom": -0.333, "energy_above_hull_meV_per_atom": 37, "cohesive_energy_eV_per_atom": 3.64, "band_gap_eV": 0.0, "states_at_fermi_level_per_eV_per_atom": 0.22, "unenhanced_sommerfeld_coefficient_mJ_per_K2_per_mol_of_atoms": 0.52, "density_g_per_cm3": 4.43, "volume_Å3_per_atom": 20.8, "magnetic_order": "none", "dimensions_of_bonding": 3, "is_polar": true, "nearest_neighbours_Å": {"Al–Si": 2.51, "Ag–Al": 2.62, "Sr–Si": 3.3}, "neighbours": {"Sr": "4 Si at 3.30 Å, 8 Al (4 at 3.33, 2 at 3.50 and 2 at 3.54 Å) and 4 Ag (2 at 3.44 and 2 at 3.60 Å)", "Ag": "6 Al (2 at 2.62 and 4 at 3.07 Å), 2 Si at 2.67 Å and 4 Sr (2 at 3.44 and 2 at 3.60 Å) [distorted cuboctahedron]", "Al1": "1 Si at 2.51 Å, 2 Ag at 2.62 Å, 2 Al at 2.70 Å and 4 Sr at 3.33 Å", "Al2": "2 Si at 2.59 Å, 2 Al at 2.70 Å, 4 Ag at 3.07 Å and 4 Sr (2 at 3.50 and 2 at 3.54 Å)", "Si": "3 Al (1 at 2.51 and 2 at 2.59 Å), 2 Ag at 2.67 Å and 4 Sr at 3.30 Å"}, "lowest_mixture_of_other_formulas": [{"formula": "SrAg2Al3", "space_group": "P6/mmm", "share_of_atoms": 0.533, "formation_energy_eV_per_atom": -0.302, "structure_is_from": "Alexandria"}, {"formula": "SrAl2Si2", "space_group": "P-3m1", "share_of_atoms": 0.333, "formation_energy_eV_per_atom": -0.357, "structure_is_from": "the Materials Project"}, {"formula": "Sr2AgSi3", "space_group": "Fmmm", "share_of_atoms": 0.133, "formation_energy_eV_per_atom": -0.532, "structure_is_by_analogy": true}], "energy_above_that_mixture_meV_per_atom": 18}, "structure": {"cell": {"a": 4.237, "b": 4.431, "c": 11.081}, "sites": [["Sr", "2a", 0, 0, 0], ["Ag", "2b", 0, 0.5, 0.2559], ["Al", "2a", 0, 0, 0.6173], ["Al", "2b", 0, 0.5, 0.756], ["Si", "2a", 0, 0, 0.3908]], "relaxed_in": "r²SCAN", "before_relaxation": {"source": "a calculated one from the Alexandria database", "space_group": "Imm2", "cell": {"a": 4.274, "b": 4.438, "c": 11.099}, "sites": [["Sr", "2a", 0, 0, 0], ["Ag", "2b", 0, 0.5, 0.2556], ["Al", "2a", 0, 0, 0.6162], ["Al", "2b", 0, 0.5, 0.7556], ["Si", "2a", 0, 0, 0.3902]]}}, "notes_on_the_results": {"notes": ["The crystal lies 37 meV per atom above another structure of this formula, one from our own calculations in space group I4mm. That structure has a formation energy of −0.370 eV per atom and 20.6 Å³ per atom, and is listed with 5 atoms in its primitive cell. On its own mesh of k-points, that structure's gap is zero in r²SCAN.", "No moments survive from a start with parallel spins."]}, "run_times": {"relaxation_and_ground_state": ["The learned potential PET-MAD, first guess at the structure, which DFT may not use (5 atoms): 11 s on 4 vCPUs (AMD EPYC).", "r²SCAN single point, 4 runs (5 atoms): from 8 s (320 k-points, light settings) to 13 s (864 k-points) on 4 vCPUs (AMD EPYC), summing to 42 s.", "r²SCAN relaxation (5 atoms, 432 k-points, 5 steps): 16 s on 4 vCPUs (AMD EPYC).", "r²SCAN relaxation (5 atoms, 864 k-points, 4 steps): 12 s on 16 vCPUs (AMD EPYC).", "r²SCAN single point with band energies (5 atoms, 480 k-points, bands at 327 k-points): 19 s on 4 vCPUs (AMD EPYC).", "Together these used 9.1 vCPU-minutes."]}}